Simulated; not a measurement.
{"formula": "TeO2", "space_group": "P4_12_12", "property": "lattice thermal conductivity", "of": {"temperature_K": 600}, "method": {"name": "the phonons' Boltzmann equation with three-phonon, four-phonon and isotope scattering, and wave-like tunnelling between branches, on forces from r²SCAN", "program": "The DFT code, phono3py 4.13 and FourPhonon 1.3, with our own scripts for the force constants", "known_error": "In our test of r²SCAN near 300 K on 7 crystals with such strongly damped phonons, it was typically a factor of 1.4 from the measured value, and mostly too low."}, "notes": ["The conductivity is a mean over directions, for the perfect lattice as it is at 0 K, whether or not that survives to this temperature.", "The force constants were fitted to the forces in 118 randomly displaced supercells, with Born charges found by perturbation theory with r²SCAN.", "The strongest bonds set the cubic forces' share, which says little of a loosely held atom.", "The carriers' medians are weighted by the heat that each mode carries, and that of the free path needn't be the product of the other two. These medians follow whichever modes still carry the heat, so more scattering can raise them.", "Branches are counted from the lowest at each wavevector.", "The phonons' mesh has 847 wavevectors, and a listed mode's share of the heat is that of all its equivalent wavevectors together. The modes nearest Γ also stand for the longer waves that the mesh misses, so their shares, and those of the lowest frequencies, depend on the mesh.", "Tunnelling between branches is in the conductivity, and is left out of the shares of the heat and of the medians. Tunnelling isn't calculated again for any figure in grains, with one isotope or without four-phonon scattering.", "The grains' walls are taken to scatter every phonon.", "Wavevectors q are in the reciprocal axes of the conventional cell.", "The values leave out spin–orbit coupling.", "The remaining notes are on the crystal's structure and ground state.", "The gap in r²SCAN is typically 20 to 30% too narrow, by our tests."], "caution": "Some of these results are doubtful; see the notes after them.", "values": {"conductivity_W_per_m_K": 1.9, "conductivity_by_axis_W_per_m_K": {"a": 1.9, "b": 1.9, "c": 1.9}, "isotopically_pure_conductivity_W_per_m_K": 1.9, "conductivity_in_100_nm_grains_W_per_m_K": 1.7, "lattice_thermal_diffusivity_mm2_per_s": 0.72, "isochoric_heat_capacity_MJ_per_m3_K": 2.57, "heat_carriers": {"median_free_path_nm": 7.2, "median_speed_km_per_s": 2.1, "median_lifetime_ps": 3.8, "percent_of_heat_capacity_that_carries_half_the_heat": 1.7}, "frequency_below_which_heat_is_carried_cm-1": {"50%": 51, "90%": 295}, "percent_of_heat_by_frequency_cm-1": {"0 to 50": 49, "50 to 100": 29, "100 to 150": 4, "150 to 200": 2, "200 to 250": 3, "250 to 300": 3, "300 to 350": 3, "350 to 400": 2, "over 400": 5}, "percent_of_heat_by_branch": {"1": 28, "2": 22, "3": 19, "4": 2, "5": 5, "6": 3, "7 to 36": 22}, "modes_that_carry_the_most_heat": [{"branch": 2, "at": "q = (1/11, 0, 0)", "equivalent_wavevectors": 4, "frequency_cm-1": 19, "speed_km_per_s": 3.0, "lifetime_ps": 20, "percent_of_heat": 2.8}, {"branch": 3, "at": "q = (1/11, 0, 1/7)", "equivalent_wavevectors": 8, "frequency_cm-1": 31, "speed_km_per_s": 3.4, "lifetime_ps": 8.9, "percent_of_heat": 2.6}, {"branch": 1, "at": "q = (1/11, 0, 0)", "equivalent_wavevectors": 4, "frequency_cm-1": 13, "speed_km_per_s": 2.1, "lifetime_ps": 30, "percent_of_heat": 2.1}, {"branch": 1, "at": "q = (1/11, 0, 1/7)", "equivalent_wavevectors": 8, "frequency_cm-1": 18, "speed_km_per_s": 2.2, "lifetime_ps": 18, "percent_of_heat": 2.1}, {"branch": 2, "at": "q = (1/11, 0, 1/7)", "equivalent_wavevectors": 8, "frequency_cm-1": 24, "speed_km_per_s": 2.6, "lifetime_ps": 11, "percent_of_heat": 1.8}, {"branch": 3, "at": "q = (1/11, 0, 0)", "equivalent_wavevectors": 4, "frequency_cm-1": 19, "speed_km_per_s": 3.0, "lifetime_ps": 13, "percent_of_heat": 1.8}, {"branch": 3, "at": "q = (1/11, 1/11, 0)", "equivalent_wavevectors": 4, "frequency_cm-1": 37, "speed_km_per_s": 3.8, "lifetime_ps": 9.3, "percent_of_heat": 1.7}, {"branch": 3, "at": "q = (0, 0, 1/7)", "equivalent_wavevectors": 2, "frequency_cm-1": 24, "speed_km_per_s": 3.7, "lifetime_ps": 17, "percent_of_heat": 1.7}], "heat_capacity_weighted_anharmonic_linewidth_percent_of_frequency": 6.7, "cubic_forces_at_classical_thermal_displacements_percent_of_harmonic": 21, "four_phonon_percent_of_heat_carrying_phonons_scattering": 15, "tunnelling_percent_of_conductivity": 28}, "structure": {"cell": {"a": 4.845, "c": 7.7}, "sites": [["Te", "4a", 0.0299, 0.0299, 0], ["O", "8b", 0.1392, 0.2618, 0.1841]], "relaxed_in": "r²SCAN", "starting_structure": "a measured one from the Crystallography Open Database"}, "ground_state": {"method": "r²SCAN", "program": "dft", "energy_above_hull_meV_per_atom": 0, "magnetic_order": "none"}, "notes_on_the_results": {"notes": ["The conductivity would be 13% higher without four-phonon scattering, and unchanged in the relaxation-time approximation.", "Our own correction for the longest sound waves, which phono3py's mesh samples poorly, gives 7% of the conductivity.", "At 600 K its phonons are strongly damped. Heat then also shifts their frequencies, which is left out, and can change the value by a third or more.", "A separate calculation of its harmonic spectrum, by frozen waves, found no imaginary mode at its own wavevectors."]}, "run_times": {"this_property": ["Drawing of randomly displaced supercells: 1 s on 4 vCPUs (Intel Xeon).", "r²SCAN single point, 56 runs: from 11 s (36 atoms, 2×2×2 k-mesh) to 47 s (60 atoms, 4 k-points) on 4 vCPUs, summing to 20 min.", "r²SCAN single point, 66 runs: from 7 s (48 atoms, 2×2×2 k-mesh) to 49 s (60 atoms, 6 k-points) on 16 vCPUs, summing to 15 min.", "r²SCAN DFPT permittivity and Born charges with their ground state (12 atoms, 75 k-points, 144-point k-mesh for the field's response in a reduced basis): 63 s on 16 vCPUs (Intel Xeon).", "phono3py and FourPhonon, phonon Boltzmann transport with three-phonon scattering and randomly sampled four-phonon processes, after a fit of force constants to given forces (12 atoms, 847 three-phonon q-points): 3.4 min on 16 vCPUs (Intel Xeon).", "Together these used 6.6 vCPU-hours."]}}